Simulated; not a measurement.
{"formula": "Zn2Mo3O8", "space_group": "P6_3mc", "property": "relaxed structure and ground state", "method": {"name": "optB88-vdW", "program": "VASP 6.6.1", "in_general": "The crystal is relaxed with density functional theory in VASP, a plane-wave PAW code, using optB88-vdW, a nonlocal van der Waals functional, with spin. DFT starts from a learned potential's guess (PET-MAD or PET-OMat) where that lies near the starting structure, and from the starting structure too where the guess goes far. A few collinear magnetic orders are tried wherever a moment survives, and the relaxation keeps the starting symmetry unless such an order lowers it. All this is at 0 K, for perfectly ordered crystals, without zero-point energy, spin–orbit coupling or a Hubbard U. VASP gives the energies, forces and stresses, and our own optimiser moves the atoms and the cell, with the stress corrected for the finite cutoff."}, "structure": {"cell": {"a": 5.805, "c": 9.981}, "sites": [["Zn", "2b", "1/3", "2/3", 0], ["Zn", "2b", "1/3", "2/3", 0.4317], ["Mo", "6c", 0.1457, 0.8543, 0.6986], ["O", "2a", 0, 0, 0.0567], ["O", "2b", "1/3", "2/3", 0.804], ["O", "6c", 0.1659, 0.8341, 0.3161], ["O", "6c", 0.4883, 0.5117, 0.5843]], "relaxed_in": "optB88-vdW", "starting_structure": "a measured one from the Crystallography Open Database", "before_relaxation": {"space_group": "P6_3mc", "cell": {"a": 5.784, "c": 9.9}, "sites": [["Zn", "2b", "1/3", "2/3", 0], ["Zn", "2b", "1/3", "2/3", 0.4353], ["Mo", "6c", 0.146, 0.854, 0.6986], ["O", "2a", 0, 0, 0.0567], ["O", "2b", "1/3", "2/3", 0.8034], ["O", "6c", 0.1672, 0.8328, 0.3152], ["O", "6c", 0.4884, 0.5116, 0.5823]]}}, "values": {"volume_Å3_per_atom": 11.2, "density_g_per_cm3": 6.23, "formation_energy_eV_per_atom": -2.035, "band_gap_eV": 1.65, "least_direct_gap_eV": 1.67, "magnetic_order": "none"}, "measured": ["Measured at an unlisted temperature: a = 5.784 Å and c = 9.900 Å (Abe et al., Journal of Solid State Chemistry, 2009; COD 1563740). The relaxed volume is 1.6% larger. In the measured cell, the relaxed fractional coordinates put every atom within 0.04 Å of its measured place."], "notes_on_the_results": {"notes": ["Relaxed Zn₂Mo₃O₈: space group P6_3mc, 26 atoms in the primitive cell, 11.20 Å³ per atom, 6.23 g/cm³", "Neighbours: Zn1 has 4 O (1 at 1.96 and 3 at 1.98 Å) [ZnO₄ tetrahedron, angles 103 to 115°]. Zn2 has 6 O (3 at 2.04 and 3 at 2.18 Å) [ZnO₆ octahedron, angles 77 to 96°]. Mo has 6 O at 1.96 to 2.16 Å and 2 Mo at 2.54 Å [MoO₆ octahedron, angles 79 to 101°]. O1 has 3 Mo at 2.04 Å. O2 has 1 Zn at 1.96 Å and 3 Mo at 2.16 Å. O3 has 2 Mo at 1.96 Å and 1 Zn at 2.04 Å. O4 has 2 Zn at 1.98 and 2.18 Å and 2 Mo at 2.09 Å. The shortest Zn–Mo distance is 3.26 Å and Zn–Zn 3.42 Å.", "Formation energy: −2.035 eV per atom, from hcp Zn (space group P6_3/mmc), bcc Mo (space group Im-3m) and O₂ molecules.", "Magnetism: no moments survive from a start with parallel spins.", "Band gap (optB88-vdW): 1.65 eV, indirect, from a point near k = (0.33, 0.19, 0) to M. At their nearest, the two edges' k-points lie 0.22 Å⁻¹ apart. The least direct gap is 1.67 eV, at a point near k = (0.43, 0, 0). Here k is in the reciprocal axes of the conventional cell."]}, "run_times": {"this_calculation": ["The learned potential PET-MAD, first guess at the structure, which DFT may not use (26 atoms): 13 s on 4 vCPUs (AMD EPYC).", "VASP, optB88-vdW single point, 2 runs (26 atoms): 83 s (75 k-points) and 89 s (32 k-points, spin-polarised, light settings) on 32 vCPUs (AMD EPYC).", "The learned potential PET-OMat, finite-difference Hessian to precondition DFT's relaxation (26 atoms): 19 s on 4 vCPUs (AMD EPYC).", "VASP, optB88-vdW relaxation (26 atoms, 32 k-points, 4 steps): 3.2 min on 32 vCPUs (AMD EPYC).", "VASP, optB88-vdW single point with band energies (26 atoms, 48 k-points, bands at 74 k-points): 4.9 min on 32 vCPUs (AMD EPYC).", "Together these used 5.9 vCPU-hours."]}}